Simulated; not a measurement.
{"formula": "Sr2Cu3Zn2", "space_group": "C2/m", "property": "Bader charges", "method": {"name": "r²SCAN, with Bader's analysis of the density", "program": "our DFT code", "known_error": "In our tests on over 100 crystals, our DFT code's and VASP's mean charges of an element differed by 0.01 e in the median, and by about 0.3 e at most, in perchlorates, where our DFT code's match a calculation with all the electrons."}, "notes": ["A Bader charge is not an oxidation state: in a salt it's usually smaller, and in an alloy it also counts how the atoms share the space.", "Our own script averages the atoms' charges, and gives any maximum of the density on a bond between two like atoms of a non-metal or metalloid to those atoms.", "Electrons between the atoms, as in an electride, count as an atom's unless the density has a maximum there."], "values": {"mean_charges_e": {"Sr": 1.26, "Cu": -0.59, "Zn": -0.38}, "mean_basin_volumes_Å3": {"Sr": 21.2, "Cu": 21.0, "Zn": 19.9}}, "structure": {"cell": {"a": 11.288, "b": 4.043, "c": 7.311, "beta": 119.37}, "sites": [["Sr", "4i", 0.367, 0, 0.2484], ["Cu", "2a", 0, 0, 0], ["Cu", "4i", 0.1672, 0, 0.4218], ["Zn", "4i", 0.3729, 0, 0.7977]], "relaxed_in": "r²SCAN", "starting_structure": "a calculated one from the Alexandria database"}, "ground_state": {"method": "r²SCAN", "program": "our DFT code", "energy_above_hull_meV_per_atom": 71, "magnetic_order": "none"}, "run_times": {"this_property": ["Our DFT code, r²SCAN single point with Bader charges (7 atoms, 672 k-points): 13 s on 16 vCPUs (AMD EPYC)."]}}